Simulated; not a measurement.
{"material": "Pd(111) on S-ended Ti₂SC(0001) (211 MAX structure)", "family": "metal films on ceramics with which they would react", "design": {"metal": "Pd(111)", "substrate": "Ti2SC(0001):S"}, "interface": "Pd(111) on S-ended Ti₂SC(0001) (211 MAX structure)", "metal_structure": "fcc", "model": "A clean film on a clean face, at 0 K. It is strained to a common cell with at least six of its atoms to a layer, and never to a smaller one or a multiple of that, even where the two lattices match, so it usually meets the face at many different sites. The work of adhesion is the work to part them, or twice the metal's surface energy if that is less. The contact angle follows from it by the Young–Dupré equation.", "method": "r²SCAN+rVV10 with PAW at 450 eV, in the DFT code. The learned potential PET-MAD searched for the face's reconstruction and the film's placing, and DFT relaxed the lowest that it found, with the ceramic's lower half held and the film's outer layers rigid. There is no dipole correction. Each material's crystal and surface energy, and an insulator's band edges, were calculated once beforehand, and aren't among this design's timed runs.", "check_against_measurements": {"summary": "This method failed its check. On 45 pairs that would react, changes in the work of adhesion were 1.3 J/m² from those of liquid drops, mostly read at second hand, where 0.45 was allowed and predicting none gives 0.94. Under half of the large changes had the right sign. The drops' works were divided by 0.78, for temperature. A real drop lies on the products of its reaction, while this film lies on the unreacted crystal. The angle was not scored, and the height and any barrier are unchecked.", "properties": {}}, "warnings": ["This face's ending names its highest atoms, or an ionic crystal's highest cation, which needn't make up its whole outer plane."], "work_of_adhesion_J_per_m2": 2.14, "work_to_part_J_per_m2": 2.14, "work_to_part_before_sides_relax_J_per_m2": 2.26, "work_to_part_by_PET_MAD_J_per_m2": 1.49, "contact_angle_degrees": 82, "metal_surface_energy_J_per_m2": 1.89, "ceramic_surface_energy_mean_of_both_faces_J_per_m2": 2.76, "first_layer_above_highest_ceramic_atom_angstrom": 2.03, "first_layer_to_nearest_ceramic_atom": {"Pd–S": {"least_angstrom": 2.27, "mean_angstrom": 2.4}, "Pd–Ti": {"least_angstrom": 3.58, "mean_angstrom": 3.85}, "Pd–C": {"least_angstrom": 4.89, "mean_angstrom": 5.0}}, "in_the_top_angstrom_of_a_cell_of_the_bare_face": "1 S", "area_angstrom2": 61.9, "film_principal_strains": [0.0241, 0.0241], "angle_as_laid_between_film_shortest_in_plane_bond_and_face_shortest_repeat_degrees": 19.1, "k_mesh": [4, 4, 1], "crystals": ["Ti₂SC is indexed in P63/mmc, with a = 3.195 Å, c = 11.201 Å, as DFT relaxed it. It started from the Crystallography Open Database's entry 9008971, which PET-MAD relaxed first."], "structure_relaxed_by_PET_MAD": {"cell_angstrom": [[-1.598, 8.302, 0.0], [-7.989, 2.767, 0.0], [0.0, 0.0, 29.257]], "elements": ["S", "S", "S", "S", "S", "S", "S", "Ti", "Ti", "Ti", "Ti", "Ti", "Ti", "Ti", "C", "C", "C", "C", "C", "C", "C", "Ti", "Ti", "Ti", "Ti", "Ti", "Ti", "Ti", "S", "S", "S", "S", "S", "S", "S", "Ti", "Ti", "Ti", "Ti", "Ti", "Ti", "Ti", "C", "C", "C", "C", "C", "C", "C", "Ti", "Ti", "Ti", "Ti", "Ti", "Ti", "Ti", "Pd", "Pd", "Pd", "Pd", "Pd", "Pd", "Pd", "Pd", "Pd", "Pd", "Pd", "Pd", "Pd", "Pd", "Pd", "Pd", "Pd", "Pd", "Pd", "Pd", "Pd", "Pd", "Pd", "Pd", "Pd", "Pd", "Pd", "Pd", "Pd", "Pd", "Pd", "Pd", "Pd", "Pd", "Pd", "Pd"], "positions_angstrom": [[-1.621, 4.605, 14.893], [-6.345, 7.388, 14.974], [-7.991, 4.614, 15.004], [-4.783, 4.635, 14.899], [-8.003, 10.1, 14.965], [-3.229, 1.882, 14.965], [-3.176, 7.367, 14.899], [-3.2, 3.686, 13.363], [-7.983, 6.45, 13.408], [-1.589, 0.931, 13.407], [-6.396, 3.692, 13.41], [-1.588, 6.456, 13.365], [-6.39, 9.226, 13.394], [-4.793, 6.467, 13.368], [-7.979, 8.296, 12.166], [-4.788, 8.312, 12.167], [-6.391, 5.529, 12.172], [-3.194, 5.536, 12.142], [-4.801, 2.765, 12.166], [-1.588, 2.768, 12.17], [-1.598, 8.31, 12.171], [-1.591, 4.612, 11.063], [-6.394, 7.381, 11.071], [-7.986, 4.614, 11.078], [-4.796, 4.612, 11.064], [-7.985, 10.153, 11.07], [-3.191, 1.843, 11.07], [-3.194, 7.387, 11.064], [-3.195, 3.69, 9.363], [-7.989, 6.457, 9.363], [-1.598, 0.922, 9.363], [-6.391, 3.69, 9.363], [-1.598, 6.457, 9.363], [-6.391, 9.224, 9.363], [-4.793, 6.457, 9.363], [-1.598, 4.612, 7.686], [-6.391, 7.38, 7.686], [-7.988, 4.612, 7.686], [-4.793, 4.612, 7.686], [-7.988, 10.147, 7.686], [-3.195, 1.845, 7.686], [-3.195, 7.38, 7.686], [-7.989, 8.302, 6.503], [-4.793, 8.302, 6.503], [-6.391, 5.535, 6.503], [-3.195, 5.535, 6.503], [-4.793, 2.768, 6.503], [-1.598, 2.768, 6.503], [-0.0, 0.0, 6.503], [-3.196, 3.69, 5.5], [-7.989, 6.458, 5.5], [-1.598, 0.923, 5.5], [-6.391, 3.69, 5.5], [-1.598, 6.458, 5.5], [-6.391, 9.225, 5.5], [-4.794, 6.458, 5.5], [-8.481, 11.702, 17.005], [-5.754, 10.768, 17.122], [-11.129, 12.649, 17.015], [-7.949, 8.998, 17.12], [-5.312, 7.984, 17.117], [-10.66, 9.875, 17.126], [-8.988, 14.481, 17.016], [-6.322, 13.494, 17.128], [-11.628, 15.444, 17.13], [-9.529, 12.943, 19.253], [-6.878, 11.972, 19.308], [-12.166, 13.877, 19.318], [-9.034, 10.19, 19.315], [-6.34, 9.245, 19.348], [-11.695, 11.121, 19.31], [-10.031, 15.722, 19.312], [-7.4, 14.75, 19.318], [-12.731, 16.626, 19.334], [-10.598, 14.169, 21.51], [-7.935, 13.247, 21.51], [-5.272, 12.324, 21.51], [-10.066, 11.402, 21.51], [-7.403, 10.479, 21.51], [-4.74, 9.557, 21.51], [-9.533, 8.634, 21.51], [-6.87, 7.712, 21.51], [-4.207, 6.79, 21.51], [-8.468, 11.709, 23.757], [-5.805, 10.787, 23.757], [-11.131, 12.632, 23.757], [-7.935, 8.942, 23.757], [-5.272, 8.02, 23.757], [-10.598, 9.864, 23.757], [-9.0, 14.477, 23.757], [-6.337, 13.554, 23.757], [-11.663, 15.399, 23.757]]}, "structure_relaxed_by_DFT": {"cell_angstrom": [[-1.598, 8.302, 0.0], [-7.989, 2.767, 0.0], [0.0, 0.0, 29.257]], "elements": ["S", "S", "S", "S", "S", "S", "S", "Ti", "Ti", "Ti", "Ti", "Ti", "Ti", "Ti", "C", "C", "C", "C", "C", "C", "C", "Ti", "Ti", "Ti", "Ti", "Ti", "Ti", "Ti", "S", "S", "S", "S", "S", "S", "S", "Ti", "Ti", "Ti", "Ti", "Ti", "Ti", "Ti", "C", "C", "C", "C", "C", "C", "C", "Ti", "Ti", "Ti", "Ti", "Ti", "Ti", "Ti", "Pd", "Pd", "Pd", "Pd", "Pd", "Pd", "Pd", "Pd", "Pd", "Pd", "Pd", "Pd", "Pd", "Pd", "Pd", "Pd", "Pd", "Pd", "Pd", "Pd", "Pd", "Pd", "Pd", "Pd", "Pd", "Pd", "Pd", "Pd", "Pd", "Pd", "Pd", "Pd", "Pd", "Pd", "Pd", "Pd"], "positions_angstrom": [[-1.612, 4.607, 14.845], [-6.349, 7.386, 14.938], [-7.986, 4.615, 14.968], [-4.783, 4.629, 14.851], [-7.999, 10.111, 14.932], [-3.215, 1.875, 14.931], [-3.179, 7.369, 14.851], [-3.194, 3.685, 13.335], [-7.983, 6.452, 13.363], [-1.591, 0.928, 13.364], [-6.396, 3.69, 13.366], [-1.592, 6.46, 13.336], [-6.389, 9.226, 13.358], [-4.796, 6.459, 13.338], [-7.982, 8.298, 12.161], [-4.791, 8.308, 12.162], [-6.394, 5.528, 12.163], [-3.195, 5.535, 12.137], [-4.798, 2.765, 12.161], [-1.588, 2.766, 12.161], [-1.599, 8.309, 12.162], [-1.593, 4.61, 11.064], [-6.388, 7.379, 11.072], [-7.987, 4.612, 11.071], [-4.796, 4.61, 11.065], [-7.989, 10.145, 11.071], [-3.196, 1.846, 11.071], [-3.195, 7.384, 11.065], [-3.195, 3.69, 9.363], [-7.989, 6.457, 9.363], [-1.598, 0.922, 9.363], [-6.391, 3.69, 9.363], [-1.598, 6.457, 9.363], [-6.391, 9.224, 9.363], [-4.793, 6.457, 9.363], [-1.598, 4.612, 7.686], [-6.391, 7.38, 7.686], [-7.988, 4.612, 7.686], [-4.793, 4.612, 7.686], [-7.988, 10.147, 7.686], [-3.195, 1.845, 7.686], [-3.195, 7.38, 7.686], [-7.989, 8.302, 6.503], [-4.793, 8.302, 6.503], [-6.391, 5.535, 6.503], [-3.195, 5.535, 6.503], [-4.793, 2.768, 6.503], [-1.598, 2.768, 6.503], [0.0, 0.0, 6.503], [-3.196, 3.69, 5.5], [-7.989, 6.458, 5.5], [-1.598, 0.923, 5.5], [-6.391, 3.69, 5.5], [-1.598, 6.458, 5.5], [-6.391, 9.225, 5.5], [-4.794, 6.458, 5.5], [-8.486, 11.686, 16.898], [-5.773, 10.77, 17.045], [-11.142, 12.638, 16.909], [-7.955, 8.973, 17.045], [-5.308, 7.984, 17.041], [-10.658, 9.864, 17.058], [-8.994, 14.465, 16.903], [-6.329, 13.497, 17.059], [-11.639, 15.432, 17.064], [-9.535, 12.938, 19.146], [-6.892, 11.969, 19.219], [-12.171, 13.87, 19.23], [-9.033, 10.19, 19.225], [-6.343, 9.247, 19.26], [-11.7, 11.128, 19.22], [-10.025, 15.714, 19.222], [-7.413, 14.752, 19.227], [-12.737, 16.627, 19.258], [-10.6, 14.171, 21.409], [-7.938, 13.248, 21.409], [-5.275, 12.326, 21.409], [-10.068, 11.403, 21.409], [-7.405, 10.481, 21.409], [-4.742, 9.558, 21.409], [-9.535, 8.636, 21.409], [-6.872, 7.714, 21.409], [-4.21, 6.791, 21.409], [-8.47, 11.711, 23.656], [-5.807, 10.788, 23.656], [-11.133, 12.633, 23.656], [-7.938, 8.944, 23.656], [-5.275, 8.021, 23.656], [-10.6, 9.866, 23.656], [-9.003, 14.478, 23.656], [-6.34, 13.556, 23.656], [-11.666, 15.401, 23.656]]}, "notes_on_the_results": {"warnings": ["By PET-MAD's energies of known phases, these two would react, by 0.06 eV an atom. This is their contact before any new phase has grown."]}, "run_times": ["search of a film's placings with PET-MAD (92 atoms): 40 s on 16 vCPUs (AMD EPYC).", "r²SCAN+rVV10 relaxation of a slab, 5 runs (36 to 92 atoms): 44 to 277 s each on 16 vCPUs (AMD EPYC, Intel Xeon)."]}